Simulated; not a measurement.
{"formula": "Ba6SnNb4O18", "space_group": "R-3m", "property": "Seebeck coefficient against doping and temperature", "of": {"carriers": "holes"}, "method": {"name": "Boltzmann equation at a constant relaxation time, on r²SCAN's bands with spin–orbit coupling", "program": "The DFT code and BoltzTraP2 26.3.1", "known_error": "In our only tests with gaps over 1 eV in r²SCAN, on three oxides and TiCoSb, whose gaps reach 2.2 eV, it fell short of all 14 measured coefficients, typically by a third. Our checks add no k-points between the lines that a note describes, so a value can occasionally be off by several times what they show, above all where many bands cross near an edge, as in a supercell."}, "notes": ["Each mass is that of one parabolic band with as many holes and the same conductivity or Seebeck coefficient.", "The values without an axis are for grains of all orientations side by side.", "While one sign of carrier conducts, the coefficient depends on how the relaxation time changes with energy, and not on its length. The second set of values has scattering in proportion to the density of states, which in doped crystals missed measurements by more, nearly always falling short, and sometimes had the wrong sign.", "Doping only moves the Fermi level in the static crystal's bands, which is crude at 10²¹ per cm³. Phonon drag and polarons are left out, and whether the crystal can be so doped or so heated isn't calculated.", "The remaining notes are on the crystal's structure and ground state.", "In a wide-gap oxide of Ti, V, Nb, Ta, Mo or W, the gap in r²SCAN is typically 0 to 15% below the measured edge of absorption, by our tests."], "caution": "Some of these results are doubtful; see the notes after them.", "values": {"net_doping_per_cm3": [1e+18, 1e+19, 1e+20, 1e+21], "seebeck_coefficient_microvolt_per_K": {"300 K": [762, 564, 366, 168], "600 K": [806, 608, 409, 208], "900 K": [832, 634, 436, 236]}, "seebeck_coefficient_with_scattering_by_density_of_states_microvolt_per_K": {"300 K": [725, 527, 334, 165], "600 K": [798, 599, 401, 203], "900 K": [819, 621, 422, 221]}, "seebeck_coefficient_by_axis_microvolt_per_K": {"a": {"300 K": [767, 569, 371, 172], "600 K": [808, 609, 410, 209], "900 K": [832, 633, 434, 234]}, "c": {"300 K": [694, 495, 296, 94], "600 K": [777, 579, 382, 195], "900 K": [852, 654, 457, 269]}}, "conductivity_over_relaxation_time_1e18_per_ohm_m_s": {"300 K": [0.0057, 0.057, 0.57, 5.7], "600 K": [0.0052, 0.052, 0.52, 5.0], "900 K": [0.0045, 0.045, 0.45, 4.3]}, "conductivity_over_relaxation_time_by_axis_1e18_per_ohm_m_s": {"a": {"300 K": [0.008, 0.08, 0.8, 8.1], "600 K": [0.0074, 0.074, 0.74, 7.3], "900 K": [0.0064, 0.064, 0.64, 6.2]}, "c": {"300 K": [0.0012, 0.012, 0.12, 0.83], "600 K": [0.0007, 0.007, 0.069, 0.59], "900 K": [0.00059, 0.0059, 0.058, 0.55]}}, "fermi_level_below_the_valence_band_top_eV": {"300 K": [-0.16, -0.1, -0.04, 0.03], "600 K": [-0.38, -0.26, -0.14, -0.01], "900 K": [-0.61, -0.43, -0.25, -0.06]}, "conductivity_mass_in_electron_masses": {"300 K": [4.9, 4.9, 4.9, 5.0], "600 K": [5.4, 5.4, 5.4, 5.6], "900 K": [6.3, 6.3, 6.3, 6.5]}, "seebeck_mass_in_electron_masses": {"300 K": [8.0, 8.0, 7.9, 7.2], "600 K": [5.6, 5.6, 5.6, 5.2], "900 K": [4.6, 4.6, 4.6, 4.3]}, "highest_power_factor_over_relaxation_time_1e10_W_per_m_K2_s": {"300 K": 16, "600 K": 22, "900 K": 24}, "doping_at_that_power_factor_per_cm3": {"300 K": 1e+21, "600 K": 1e+21, "900 K": 1e+21}, "seebeck_coefficient_at_that_power_factor_microvolt_per_K": {"300 K": 172, "600 K": 208, "900 K": 236}, "gap_of_these_bands_eV": 3.75}, "structure": {"cell": {"a": 5.816, "c": 42.607}, "sites": [["Ba", "6c", 0, 0, 0.086], ["Ba", "6c", 0, 0, 0.1864], ["Ba", "6c", 0, 0, 0.3614], ["Sn", "3a", 0, 0, 0], ["Nb", "6c", 0, 0, 0.2762], ["Nb", "6c", 0, 0, 0.4492], ["O", "18h", 0.1635, 0.8365, 0.6944], ["O", "18h", 0.1636, 0.8364, 0.2521], ["O", "18h", 0.1634, 0.8366, 0.5313]], "relaxed_in": "r²SCAN", "starting_structure": "a calculated one from the Materials Cloud three-dimensional crystals database, as copied in the data set Massive Atomic Diversity"}, "ground_state": {"method": "r²SCAN", "program": "dft", "energy_above_hull_meV_per_atom": 0, "magnetic_order": "none"}, "notes_on_the_results": {"notes": ["The bands have a gap of 3.75 eV, against a gap of 3.77 eV without spin–orbit coupling.", "The sums count the calculated bands' states within 1.2 eV of the band edges, with BoltzTraP2's limit on the Fermi function's argument (fd._FD_XMAX) set to 60. For the second set, our script finds the mean squared velocity at each energy in bins of 0.005 meV, on up to eight randomly shifted k-meshes.", "BoltzTraP2 interpolated the bands from 529 k-points that symmetry leaves distinct, and misses further points near the edges by about 1 meV. The crystal's lattice planes lie up to 14.2 Å apart, so each k-point near a band edge was put on a line of 16 across the zone, at right angles to those planes. As a check, the sums were repeated with lines of half as many, and with a Fourier series that is smoother from one line to the next, each time with other random shifts. That changes the given tables of Seebeck coefficients and conductivities by 1% or less, with a coefficient's size taken as at least 86 μV/K and at most 500.", "The highest power factor is sought among the dopings of 10¹⁷ to 10²¹ per cm³ that give the coefficient the carriers' own sign, and leave the Fermi level within 0.5 eV of the gap. At 600 and 900 K it is still rising at one of those limits."]}, "run_times": {"this_property": ["r²SCAN+SOC single point with band energies, 2 runs (29 atoms, 32 k-points): 26 s (bands at 14 k-points) and 78 s (bands at 75 k-points) on 16 vCPUs (AMD EPYC).", "r²SCAN+SOC single point with band energies, 3 runs (29 atoms, 32 k-points): from 2.1 min (bands at 157 k-points) to 9.0 min (bands at 156 k-points) on 16 vCPUs (Intel Xeon), summing to 17 min.", "BoltzTraP2, band interpolation and Boltzmann transport, 3 runs (29 atoms, 30 bands): from 53 s (269 irreducible k-points) to 72 s (529 irreducible k-points) on 4 vCPUs (AMD EPYC), summing to 3.2 min.", "Together these used 5.1 vCPU-hours."]}}